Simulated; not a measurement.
{"material": "amorphous Sc₀.₆La₀.₄O₁.₅ on Si", "family": "amorphous insulators on silicon, germanium and other cubic channels", "design": {"channel": "Si", "host": "Sc", "guest": "La", "share": 0.4, "nitrogen": 0}, "what": "one periodic stack of amorphous Sc₀.₆La₀.₄O₁.₅ and Si(001), with two interfaces", "formula": "La18Sc26O82Si88", "method": "A stack is periodic, with two abrupt interfaces on Si(001), and has no native oxide, interlayer, hydrogen or fixed charge. The insulator has just enough extra anions to take the electrons of the faces' cut bonds. The insulator was melted and quenched between the faces by the learned potential PET-MAD, with every mass set to 25 u, under restraints that keep the channel whole, its back bonds free of anions, the anions apart and the film unpolarised. Then r²SCAN relaxed it for up to about eight steps at one k-point, with the channel's inner planes held, and lined up the two sides by the potentials at their atoms. The insulator's edges are medians over 6 cells of the glass alone, which PET-MAD quenched and r²SCAN relaxed. They are from PBE0 with 1/ε∞ of exact exchange, in one snapshot of PET-MAD's zero-point and 300 K vibrations. The channel's edges are HSE06's at r²SCAN's lattice, with the valence edge raised as spin–orbit coupling raises r²SCAN's. The code is our DFT code, but for the channel's lattice and spin–orbit shift and the glass's ε∞, which are VASP's.", "check_against_measurements": {"summary": "This method failed its check, against internal photoemission from one group on 12 channels and photoemission from seven groups on silicon. Between channels, a change in the insulator's conduction edge over the channel's valence edge was 0.68 eV off (root mean square), where 0.5 was allowed and predicting no change gives 0.70. A change of insulator was 0.69 eV off for electrons, against 0.64, and 0.87 for holes, against 0.92. Without silica, both were about twice as far off as predicting no change. Against internal photoemission, the conduction edges of insulators other than silica lay 0.5 eV too low on silicon, on average, and 0.5 eV too high on germanium. Barriers for holes were 0.7 eV too high on average, and Al₂O₃'s and HfO₂'s on silicon 0.9 to 2.3 eV too high. Nine of the alloy channels weren't compared, SiGe among them. The channel's gap, which the barrier for electrons subtracts, is unchecked, as are the density, the permittivity and the bonds.", "properties": {}}, "caveats": ["The potential feels no long-range field, and it sets where the ions near the interface end up, and so the interface's dipole. Melting eight pairs again in r²SCAN moved their mean barriers by up to 0.7 eV, and the standard errors leave that out.", "A stack has a gap if r²SCAN gives it over 0.3 eV at its one k-point. The others are averaged in, and the mean is unsound if they are the majority.", "By our own rule, a cell is partly crystallised if its cations' strongest Bragg peak is over half a perfect crystal's. Glassy ones have 0.15 to 0.4 of it, and some lie between.", "The hybrid's gaps of these glasses can miss those of real films by about 2 eV either way. Silica's is 9.9 eV against a measured 8.9 (Afanas'ev and Stesmans, 2000)."], "against_photoemission": "This very pair wasn't compared. In the check's LaScO₃ on Si, the insulator's conduction edge over the channel's valence edge is 0.18 eV below one group's measured value, and the barrier for holes is within 0.1 eV of what follows from that group's gap of the insulator. This design may miss by another amount.", "this_stack": {"electron_barrier_ev": 2.038, "hole_barrier_ev": 2.467, "r2scan_gap_at_one_k_point_ev": 1.188}, "mean_of_all_stacks": {"electron_barrier_ev": 1.966, "hole_barrier_ev": 2.535, "percent_with_a_gap": 90.0}, "partly_crystallised": false, "strongest_bragg_peak_of_the_cations": 0.267, "mean_atom_of_the_channel_faces": {"bonds_to_insulator_anions": 2.0, "bonds_to_insulator_cations": 0.0, "bonds_along_the_face": 0.0, "share_with_under_four_bonds": 0.0}, "largest_force_left_ev_angstrom": 0.145, "quench_ps": 14.1, "structure_from_learned_potential": {"lattice_angstrom": [[10.88, 0.0, 0.0], [0.0, 10.88, 0.0], [0.0, 0.0, 30.502]], "sites_fractional": [["Si", 0.9828, 0.9845, 0.4514], ["Si", 0.2699, 0.2804, 0.4449], ["Si", 0.0211, 0.5218, 0.4433], ["Si", 0.2255, 0.7304, 0.4482], ["Si", 0.5263, 0.0303, 0.447], ["Si", 0.7442, 0.2224, 0.4428], ["Si", 0.4872, 0.4765, 0.4488], ["Si", 0.7616, 0.7905, 0.448], ["Si", 0.1286, 0.3821, 0.399], ["Si", 0.3781, 0.1321, 0.4029], ["Si", 0.1237, 0.877, 0.4047], ["Si", 0.3771, 0.6245, 0.4056], ["Si", 0.6289, 0.3721, 0.4031], ["Si", 0.8812, 0.1154, 0.3994], ["Si", 0.625, 0.8865, 0.4004], ["Si", 0.8676, 0.6325, 0.4055], ["Si", 0.0021, 0.2508, 0.3569], ["Si", 0.251, 0.0011, 0.3592], ["Si", 0.9981, 0.7521, 0.3586], ["Si", 0.256, 0.5055, 0.3562], ["Si", 0.5028, 0.252, 0.3567], ["Si", 0.7517, 0.001, 0.3545], ["Si", 0.4996, 0.7507, 0.3589], ["Si", 0.7509, 0.502, 0.3588], ["Si", 0.125, 0.125, 0.3121], ["Si", 0.375, 0.375, 0.3121], ["Si", 0.125, 0.625, 0.3121], ["Si", 0.375, 0.875, 0.3121], ["Si", 0.625, 0.125, 0.3121], ["Si", 0.875, 0.375, 0.3121], ["Si", 0.625, 0.625, 0.3121], ["Si", 0.875, 0.875, 0.3121], ["Si", 0.0, 0.0, 0.2675], ["Si", 0.25, 0.25, 0.2675], ["Si", 0.0, 0.5, 0.2675], ["Si", 0.25, 0.75, 0.2675], ["Si", 0.5, 0.0, 0.2675], ["Si", 0.75, 0.25, 0.2675], ["Si", 0.5, 0.5, 0.2675], ["Si", 0.75, 0.75, 0.2675], ["Si", 0.125, 0.375, 0.2229], ["Si", 0.375, 0.125, 0.2229], ["Si", 0.125, 0.875, 0.2229], ["Si", 0.375, 0.625, 0.2229], ["Si", 0.625, 0.375, 0.2229], ["Si", 0.875, 0.125, 0.2229], ["Si", 0.625, 0.875, 0.2229], ["Si", 0.875, 0.625, 0.2229], ["Si", 0.0, 0.25, 0.1783], ["Si", 0.25, 0.0, 0.1783], ["Si", 0.0, 0.75, 0.1783], ["Si", 0.25, 0.5, 0.1783], ["Si", 0.5, 0.25, 0.1783], ["Si", 0.75, 0.0, 0.1783], ["Si", 0.5, 0.75, 0.1783], ["Si", 0.75, 0.5, 0.1783], ["Si", 0.125, 0.125, 0.1338], ["Si", 0.375, 0.375, 0.1338], ["Si", 0.125, 0.625, 0.1338], ["Si", 0.375, 0.875, 0.1338], ["Si", 0.625, 0.125, 0.1338], ["Si", 0.875, 0.375, 0.1338], ["Si", 0.625, 0.625, 0.1338], ["Si", 0.875, 0.875, 0.1338], ["Si", 0.0032, 0.9966, 0.0884], ["Si", 0.2504, 0.2513, 0.0866], ["Si", 0.0014, 0.4975, 0.0872], ["Si", 0.251, 0.7502, 0.0899], ["Si", 0.5015, 0.0006, 0.0893], ["Si", 0.7542, 0.2466, 0.0903], ["Si", 0.5017, 0.4983, 0.0892], ["Si", 0.755, 0.7466, 0.0869], ["Si", 0.1252, 0.3741, 0.0394], ["Si", 0.3821, 0.1284, 0.0426], ["Si", 0.1265, 0.87, 0.0433], ["Si", 0.3797, 0.6282, 0.0461], ["Si", 0.6313, 0.3733, 0.0467], ["Si", 0.8817, 0.1249, 0.045], ["Si", 0.6315, 0.8797, 0.0449], ["Si", 0.8797, 0.62, 0.0396], ["Si", 0.9785, 0.2602, 0.995], ["Si", 0.2737, 0.9802, 0.0021], ["Si", 0.0251, 0.7264, 0.9955], ["Si", 0.2427, 0.5237, 0.0003], ["Si", 0.535, 0.2331, 0.9995], ["Si", 0.7412, 0.0202, 0.0005], ["Si", 0.4902, 0.7705, 0.0026], ["Si", 0.7675, 0.4713, 0.9979], ["La", 0.7214, 0.2837, 0.9125], ["La", 0.9577, 0.3209, 0.6245], ["O", 0.6761, 0.3031, 0.5605], ["O", 0.0343, 0.0867, 0.7332], ["O", 0.0654, 0.6123, 0.8484], ["O", 0.104, 0.7392, 0.7142], ["O", 0.6294, 0.7116, 0.8698], ["O", 0.7306, 0.117, 0.6454], ["O", 0.464, 0.1627, 0.7916], ["O", 0.8231, 0.5986, 0.546], ["Sc", 0.5265, 0.3324, 0.8176], ["Sc", 0.7965, 0.3266, 0.8116], ["O", 0.9164, 0.2852, 0.7041], ["Sc", 0.805, 0.4317, 0.7158], ["O", 0.6027, 0.5279, 0.599], ["O", 0.0198, 0.8195, 0.5653], ["Sc", 0.7042, 0.8601, 0.9068], ["O", 0.6656, 0.37, 0.7572], ["O", 0.8268, 0.2504, 0.4867], ["O", 0.6706, 0.1973, 0.8406], ["O", 0.6654, 0.7881, 0.58], ["La", 0.3714, 0.8673, 0.9072], ["O", 0.1534, 0.4163, 0.8912], ["O", 0.9782, 0.7793, 0.95], ["O", 0.5387, 0.0089, 0.5777], ["O", 0.3816, 0.3163, 0.5812], ["O", 0.6527, 0.4375, 0.8548], ["Sc", 0.821, 0.7903, 0.546], ["O", 0.663, 0.6479, 0.7763], ["O", 0.4469, 0.4876, 0.7903], ["O", 0.4018, 0.7937, 0.5776], ["La", 0.5734, 0.3018, 0.6301], ["O", 0.1447, 0.4697, 0.7407], ["O", 0.6536, 0.6021, 0.685], ["O", 0.7669, 0.4049, 0.65], ["O", 0.238, 0.0196, 0.9524], ["O", 0.699, 0.4945, 0.9515], ["La", 0.7562, 0.7682, 0.7199], ["O", 0.1723, 0.3161, 0.6443], ["O", 0.5645, 0.885, 0.6643], ["Sc", 0.2227, 0.7984, 0.5546], ["Sc", 0.2659, 0.4026, 0.6948], ["O", 0.4675, 0.9819, 0.4925], ["O", 0.8759, 0.3545, 0.8721], ["O", 0.1182, 0.6272, 0.4623], ["O", 0.4034, 0.3501, 0.8664], ["Sc", 0.5374, 0.8528, 0.5388], ["O", 0.0185, 0.0575, 0.496], ["O", 0.3798, 0.8731, 0.9916], ["La", 0.5135, 0.5372, 0.909], ["O", 0.2543, 0.7248, 0.7903], ["O", 0.601, 0.9256, 0.7865], ["O", 0.6393, 0.1258, 0.4652], ["Sc", 0.77, 0.5889, 0.6308], ["O", 0.0777, 0.9597, 0.8236], ["O", 0.815, 0.9786, 0.5632], ["Sc", 0.0121, 0.0098, 0.5723], ["O", 0.339, 0.637, 0.8797], ["Sc", 0.5459, 0.5206, 0.7363], ["La", 0.5312, 0.0485, 0.7238], ["La", 0.0609, 0.7085, 0.6434], ["O", 0.5728, 0.9757, 0.8961], ["O", 0.2061, 0.2304, 0.4902], ["La", 0.1987, 0.0862, 0.6783], ["O", 0.6879, 0.781, 0.4946], ["O", 0.7959, 0.9642, 0.9557], ["O", 0.1763, 0.6192, 0.5682], ["La", 0.3556, 0.1377, 0.5432], ["O", 0.8659, 0.3596, 0.983], ["O", 0.2314, 0.2386, 0.7279], ["Sc", 0.0205, 0.265, 0.5085], ["Sc", 0.0464, 0.284, 0.8619], ["O", 0.5024, 0.2913, 0.9518], ["O", 0.2717, 0.7917, 0.4932], ["O", 0.8959, 0.4636, 0.7782], ["O", 0.137, 0.6239, 0.9792], ["O", 0.9827, 0.448, 0.4877], ["Sc", 0.7636, 0.1534, 0.5412], ["La", 0.8879, 0.9912, 0.7957], ["O", 0.4345, 0.6854, 0.7245], ["Sc", 0.2787, 0.7917, 0.7246], ["La", 0.4571, 0.6479, 0.6448], ["Sc", 0.4201, 0.9388, 0.6272], ["O", 0.9587, 0.5394, 0.6123], ["O", 0.2671, 0.5447, 0.6472], ["La", 0.2502, 0.4853, 0.8177], ["O", 0.3796, 0.3742, 0.4618], ["O", 0.8298, 0.7851, 0.644], ["La", 0.2489, 0.0909, 0.8023], ["O", 0.6465, 0.1346, 0.9858], ["O", 0.4567, 0.4214, 0.6876], ["Sc", 0.6695, 0.4861, 0.5414], ["O", 0.0165, 0.1971, 0.9493], ["O", 0.3854, 0.9481, 0.8389], ["O", 0.2165, 0.9996, 0.5727], ["O", 0.9351, 0.1914, 0.5613], ["Sc", 0.5528, 0.0428, 0.834], ["O", 0.1605, 0.1456, 0.8779], ["O", 0.154, 0.2988, 0.809], ["O", 0.9315, 0.2055, 0.8048], ["Sc", 0.2399, 0.4295, 0.5952], ["Sc", 0.0159, 0.605, 0.7489], ["Sc", 0.0535, 0.2778, 0.7531], ["La", 0.4832, 0.7439, 0.8051], ["Sc", 0.0146, 0.5496, 0.5478], ["O", 0.8817, 0.8745, 0.4661], ["Sc", 0.1628, 0.611, 0.9047], ["O", 0.9, 0.5906, 0.6993], ["O", 0.5339, 0.735, 0.9533], ["O", 0.4165, 0.1038, 0.6577], ["Sc", 0.7066, 0.9367, 0.6215], ["Sc", 0.8837, 0.098, 0.6889], ["O", 0.7826, 0.9871, 0.7253], ["La", 0.2838, 0.2692, 0.9244], ["O", 0.9274, 0.7478, 0.7849], ["O", 0.3148, 0.4806, 0.9568], ["O", 0.1654, 0.8083, 0.891], ["O", 0.0036, 0.0622, 0.6375], ["La", 0.0274, 0.971, 0.9123], ["O", 0.3261, 0.9689, 0.7377], ["O", 0.2817, 0.8376, 0.6568], ["O", 0.5556, 0.5209, 0.4927], ["La", 0.8052, 0.6232, 0.8349], ["O", 0.8446, 0.8945, 0.8675], ["O", 0.0866, 0.3788, 0.5593], ["Sc", 0.1122, 0.7804, 0.8257]]}, "structure_after_r2scan": {"lattice_angstrom": [[10.88, 0.0, 0.0], [0.0, 10.88, 0.0], [0.0, 0.0, 30.502]], "sites_fractional": [["Si", 0.9792, 0.9854, 0.4494], ["Si", 0.2651, 0.2797, 0.4439], ["Si", 0.019, 0.5207, 0.4427], ["Si", 0.2233, 0.7298, 0.4471], ["Si", 0.5245, 0.0287, 0.4465], ["Si", 0.7402, 0.2236, 0.4411], ["Si", 0.4811, 0.4753, 0.4482], ["Si", 0.7591, 0.7884, 0.4507], ["Si", 0.1258, 0.3819, 0.3981], ["Si", 0.3759, 0.1314, 0.4031], ["Si", 0.1226, 0.8776, 0.4042], ["Si", 0.3752, 0.6246, 0.4052], ["Si", 0.6247, 0.3735, 0.4028], ["Si", 0.8789, 0.1176, 0.3983], ["Si", 0.6233, 0.8822, 0.4015], ["Si", 0.8648, 0.6323, 0.4063], ["Si", 0.001, 0.2504, 0.3561], ["Si", 0.2505, 0.0003, 0.3587], ["Si", 0.9965, 0.7513, 0.3586], ["Si", 0.2554, 0.5051, 0.3558], ["Si", 0.5012, 0.2509, 0.3565], ["Si", 0.7494, 0.9984, 0.3548], ["Si", 0.4988, 0.7498, 0.3585], ["Si", 0.7502, 0.5018, 0.3587], ["Si", 0.125, 0.125, 0.3121], ["Si", 0.375, 0.375, 0.3121], ["Si", 0.125, 0.625, 0.3121], ["Si", 0.375, 0.875, 0.3121], ["Si", 0.625, 0.125, 0.3121], ["Si", 0.875, 0.375, 0.3121], ["Si", 0.625, 0.625, 0.3121], ["Si", 0.875, 0.875, 0.3121], ["Si", 0.0, 0.0, 0.2675], ["Si", 0.25, 0.25, 0.2675], ["Si", 0.0, 0.5, 0.2675], ["Si", 0.25, 0.75, 0.2675], ["Si", 0.5, 0.0, 0.2675], ["Si", 0.75, 0.25, 0.2675], ["Si", 0.5, 0.5, 0.2675], ["Si", 0.75, 0.75, 0.2675], ["Si", 0.125, 0.375, 0.2229], ["Si", 0.375, 0.125, 0.2229], ["Si", 0.125, 0.875, 0.2229], ["Si", 0.375, 0.625, 0.2229], ["Si", 0.625, 0.375, 0.2229], ["Si", 0.875, 0.125, 0.2229], ["Si", 0.625, 0.875, 0.2229], ["Si", 0.875, 0.625, 0.2229], ["Si", 0.0, 0.25, 0.1783], ["Si", 0.25, 0.0, 0.1783], ["Si", 0.0, 0.75, 0.1783], ["Si", 0.25, 0.5, 0.1783], ["Si", 0.5, 0.25, 0.1783], ["Si", 0.75, 0.0, 0.1783], ["Si", 0.5, 0.75, 0.1783], ["Si", 0.75, 0.5, 0.1783], ["Si", 0.125, 0.125, 0.1338], ["Si", 0.375, 0.375, 0.1338], ["Si", 0.125, 0.625, 0.1338], ["Si", 0.375, 0.875, 0.1338], ["Si", 0.625, 0.125, 0.1338], ["Si", 0.875, 0.375, 0.1338], ["Si", 0.625, 0.625, 0.1338], ["Si", 0.875, 0.875, 0.1338], ["Si", 0.0011, 0.998, 0.0885], ["Si", 0.2481, 0.2525, 0.0872], ["Si", 0.9993, 0.4977, 0.0875], ["Si", 0.2505, 0.7503, 0.0899], ["Si", 0.501, 0.0005, 0.0891], ["Si", 0.7526, 0.2474, 0.0901], ["Si", 0.5, 0.4993, 0.0893], ["Si", 0.7533, 0.7472, 0.0872], ["Si", 0.1216, 0.3735, 0.0397], ["Si", 0.3767, 0.1276, 0.0436], ["Si", 0.1238, 0.8702, 0.0441], ["Si", 0.3765, 0.6261, 0.0454], ["Si", 0.6269, 0.3733, 0.0468], ["Si", 0.8775, 0.1238, 0.0444], ["Si", 0.6307, 0.8791, 0.0442], ["Si", 0.8735, 0.6176, 0.0404], ["Si", 0.975, 0.26, 0.9951], ["Si", 0.2705, 0.9789, 0.0026], ["Si", 0.0173, 0.7283, 0.9982], ["Si", 0.2333, 0.5258, 0.0001], ["Si", 0.5252, 0.2351, 0.0008], ["Si", 0.7344, 0.0238, 0.9989], ["Si", 0.4871, 0.77, 0.003], ["Si", 0.7627, 0.4675, 0.9973], ["La", 0.7026, 0.2702, 0.9119], ["La", 0.9452, 0.2998, 0.624], ["O", 0.6573, 0.2821, 0.5585], ["O", 0.0136, 0.0698, 0.7332], ["O", 0.0621, 0.6031, 0.8478], ["O", 0.0891, 0.7224, 0.7153], ["O", 0.6184, 0.7016, 0.8699], ["O", 0.6925, 0.1034, 0.6524], ["O", 0.4475, 0.1486, 0.7904], ["O", 0.8041, 0.5786, 0.5535], ["Sc", 0.5087, 0.3185, 0.8175], ["Sc", 0.7792, 0.308, 0.8107], ["O", 0.8989, 0.2684, 0.7039], ["Sc", 0.7877, 0.4153, 0.715], ["O", 0.585, 0.508, 0.5988], ["O", 0.0047, 0.812, 0.5662], ["Sc", 0.6922, 0.8518, 0.9075], ["O", 0.65, 0.3548, 0.757], ["O", 0.8204, 0.254, 0.4853], ["O", 0.6512, 0.1855, 0.8412], ["O", 0.6323, 0.7787, 0.582], ["La", 0.3638, 0.8604, 0.908], ["O", 0.1378, 0.4055, 0.8912], ["O", 0.9597, 0.789, 0.9556], ["O", 0.517, 0.9973, 0.5784], ["O", 0.3658, 0.3034, 0.5807], ["O", 0.6318, 0.4259, 0.856], ["Sc", 0.805, 0.7748, 0.5596], ["O", 0.6465, 0.6291, 0.7751], ["O", 0.4298, 0.472, 0.7889], ["O", 0.3808, 0.7816, 0.5766], ["La", 0.5534, 0.2868, 0.6305], ["O", 0.1291, 0.4572, 0.741], ["O", 0.6403, 0.5782, 0.6838], ["O", 0.7541, 0.3831, 0.6484], ["O", 0.2359, 0.0182, 0.9526], ["O", 0.6925, 0.49, 0.9512], ["La", 0.7376, 0.7471, 0.7181], ["O", 0.1584, 0.3028, 0.6446], ["O", 0.5347, 0.8697, 0.6621], ["Sc", 0.2047, 0.7871, 0.5534], ["Sc", 0.2498, 0.3893, 0.6952], ["O", 0.4669, 0.98, 0.4922], ["O", 0.8573, 0.3396, 0.8713], ["O", 0.1171, 0.626, 0.4605], ["O", 0.383, 0.3304, 0.865], ["Sc", 0.5191, 0.8382, 0.5371], ["O", 0.0132, 0.0539, 0.4953], ["O", 0.3762, 0.8716, 0.9923], ["La", 0.5039, 0.53, 0.9101], ["O", 0.2487, 0.7108, 0.789], ["O", 0.5844, 0.9115, 0.7853], ["O", 0.6394, 0.1231, 0.4644], ["Sc", 0.7634, 0.5644, 0.629], ["O", 0.0662, 0.9412, 0.8248], ["O", 0.7946, 0.9709, 0.5654], ["Sc", 0.993, 0.0007, 0.5724], ["O", 0.3317, 0.6297, 0.8773], ["Sc", 0.5287, 0.5029, 0.735], ["La", 0.5126, 0.0324, 0.7212], ["La", 0.0519, 0.6909, 0.6437], ["O", 0.5596, 0.965, 0.8948], ["O", 0.1979, 0.2278, 0.4883], ["La", 0.1784, 0.0744, 0.6792], ["O", 0.6918, 0.7756, 0.4983], ["O", 0.7836, 0.9781, 0.9517], ["O", 0.1583, 0.6086, 0.5675], ["La", 0.3403, 0.128, 0.5415], ["O", 0.8622, 0.3577, 0.9828], ["O", 0.2102, 0.2256, 0.729], ["Sc", 0.0112, 0.258, 0.5071], ["Sc", 0.0302, 0.2734, 0.8637], ["O", 0.4878, 0.293, 0.9532], ["O", 0.2686, 0.7882, 0.4931], ["O", 0.8834, 0.4418, 0.7768], ["O", 0.1264, 0.6261, 0.98], ["O", 0.979, 0.4468, 0.4869], ["Sc", 0.7504, 0.1426, 0.5358], ["La", 0.8756, 0.9677, 0.7949], ["O", 0.4223, 0.671, 0.7223], ["Sc", 0.2645, 0.776, 0.7235], ["La", 0.4495, 0.639, 0.6428], ["Sc", 0.3854, 0.9269, 0.6248], ["O", 0.9544, 0.5162, 0.6141], ["O", 0.2547, 0.5327, 0.6469], ["La", 0.2333, 0.47, 0.8163], ["O", 0.3736, 0.3737, 0.4614], ["O", 0.8202, 0.7539, 0.6332], ["La", 0.2326, 0.081, 0.8014], ["O", 0.6357, 0.1365, 0.9863], ["O", 0.4401, 0.4005, 0.6876], ["Sc", 0.653, 0.4677, 0.5418], ["O", 0.0174, 0.1982, 0.9496], ["O", 0.3677, 0.9346, 0.839], ["O", 0.2055, 0.9887, 0.5744], ["O", 0.9194, 0.1794, 0.5589], ["Sc", 0.5354, 0.0286, 0.8321], ["O", 0.145, 0.1333, 0.8776], ["O", 0.1305, 0.2862, 0.8095], ["O", 0.9102, 0.1858, 0.8038], ["Sc", 0.2251, 0.4169, 0.5958], ["Sc", 0.9975, 0.5906, 0.7491], ["Sc", 0.0314, 0.2658, 0.7537], ["La", 0.4689, 0.7277, 0.8045], ["Sc", 0.9992, 0.5336, 0.5492], ["O", 0.877, 0.8789, 0.4619], ["Sc", 0.1631, 0.5951, 0.9062], ["O", 0.8831, 0.5748, 0.6985], ["O", 0.5293, 0.7335, 0.9534], ["O", 0.3923, 0.0897, 0.6569], ["Sc", 0.6643, 0.9413, 0.619], ["Sc", 0.8637, 0.0826, 0.6901], ["O", 0.7702, 0.9608, 0.724], ["La", 0.2679, 0.2582, 0.9246], ["O", 0.8982, 0.7298, 0.7821], ["O", 0.295, 0.4863, 0.9537], ["O", 0.1564, 0.7942, 0.8959], ["O", 0.9806, 0.057, 0.637], ["La", 0.0166, 0.9621, 0.9117], ["O", 0.3074, 0.9543, 0.7369], ["O", 0.2548, 0.8241, 0.6558], ["O", 0.5462, 0.5198, 0.4928], ["La", 0.7876, 0.61, 0.8339], ["O", 0.8316, 0.8821, 0.8679], ["O", 0.0745, 0.3635, 0.5587], ["Sc", 0.1209, 0.7688, 0.8299]]}, "definitions": "The barrier for holes is the channel's valence edge less the insulator's, and that for electrons is the insulator's conduction edge less the channel's. By our own rule, the glass's valence edge passes over one filled level for every 20 anions, which in oxides usually puts it 0.2 to 0.7 eV under the highest, and with nitrogen can put it further. Its conduction edge passes over up to as many empty levels that are spread over fewer than ten atoms.", "run_times": ["r²SCAN and HSE06 on the channel's crystal in our DFT code (8 atoms): 26 s on 16 vCPUs (Intel Xeon).", "melt, quench and vibrations of the glass with PET-MAD, 6 runs (100 atoms): 1,692 to 2,012 s each on 4 vCPUs (AMD EPYC).", "r²SCAN relaxation of the glass in our DFT code, 6 runs (100 atoms): 200 to 399 s each on 16 vCPUs (AMD EPYC, Intel Xeon).", "levels of the glass in our DFT code, once with HSE06 and twice with dielectric-dependent PBE0, 6 runs (100 atoms): 235 to 506 s each on 16 vCPUs (AMD EPYC, Intel Xeon).", "melt and quench of the insulator on the channel with PET-MAD, 10 runs (214 atoms): 553 to 5,271 s each on 16 vCPUs (AMD EPYC, Intel Xeon).", "r²SCAN relaxation of the stack in our DFT code, 10 runs (214 atoms): 145 to 315 s each on 16 vCPUs (AMD EPYC, Intel Xeon)."]}